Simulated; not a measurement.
{"formula": "Cu2ZnSiS4", "space_group": "Pmn2_1", "property": "the band gap in the modified Becke–Johnson potential, a semilocal stand-in for a hybrid", "method": {"name": "the mBJ potential, starting from the crystal as relaxed in r²SCAN", "program": "VASP 6.6.1", "run_in": "mBJ", "in_general": "Tran and Blaha's potential (2009) is made for gaps. It is self-consistent on the ground state's structure and magnetic order, without spin–orbit coupling. In our tests against measured gaps, it erred by 0.2 eV without bias for 29 common s–p semiconductors, where r²SCAN was 0.55 too low. mBJ averaged 0.7 too low for wide-gap insulators, 0.4 for empty d shells and 1.3 for copper(I). Open d shells can be far off. VASP gives the potential and its levels, and our own scripts find the band edges.", "caveats": ["The authors of mBJ fitted its two parameters to the measured band gaps of 23 solids, and this crystal may have been among them."]}, "structure": {"cell": {"a": 7.311, "b": 6.41, "c": 6.116}, "sites": [["Cu", "4b", 0.248, 0.1717, 0], ["Zn", "2a", 0, 0.3483, 0.4908], ["Si", "2a", 0, 0.6702, 0.9897], ["S", "2a", 0, 0.3553, 0.8738], ["S", "2a", 0, 0.6804, 0.3405], ["S", "4b", 0.2371, 0.8341, 0.8712]], "relaxed_in": "r²SCAN", "starting_structure": "a measured one from the Crystallography Open Database"}, "values": {"band_gap_in_mBJ_in_eV": 2.2, "excess_of_the_least_direct_gap_over_the_band_gap_in_mBJ_in_eV": 0}, "notes_on_the_results": {"notes": ["Band gap in mBJ, by VASP, on the structure that r²SCAN gave: 2.20 eV, direct, at Γ.", "The potential's strength c, which follows from the cell's mean of |∇ρ|/ρ, is 1.26. Becke and Johnson's own potential has c = 1.", "Band gap in r²SCAN itself, by our DFT code in the ground state: 1.79 eV, direct, at Γ."]}, "run_times": {"this_calculation": ["VASP, mBJ ground state and band-edge search (16 atoms, 36 k-points): 5.2 min on 16 vCPUs (AMD EPYC)."]}}